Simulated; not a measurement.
{"formula": "BaSrCdBiAs", "space_group": "Cmc2_1", "property": "spin–orbit splittings at the band edges", "method": {"name": "r²SCAN with spin–orbit coupling", "program": "dft", "known_error": "In our tests on 11 semiconductors with no atom heavier than tellurium, r²SCAN's split-off energies were typically 5% under the measured ones (in Carrier and Wei, arXiv:cond-mat/0403409), while its gaps are usually too narrow, and its spin splittings have had only one test against measurement (Sakano et al., arXiv:1205.3005)."}, "notes": ["The bands, and so the gap, were made self-consistent with spin–orbit coupling, with no atom moved.", "Coordinates of k are in the reciprocal axes of the conventional cell.", "The remaining notes are on the crystal's structure and ground state.", "The ground state's two gaps alone don't show whether spin–orbit coupling has inverted the bands.", "Without spin–orbit coupling, the gap in r²SCAN+rVV10 of a compound of Pb, Bi or Po can be far wider than the real one, as it is in PbTe and Bi₂Te₃.", "With spin–orbit coupling a gap in r²SCAN+rVV10 is usually too narrow, unless the bands are inverted, so it needn't be nearer the real one than the gap without."], "caution": "Some of these results are doubtful; see the notes after them.", "structure": {"cell": {"a": 4.712, "b": 17.538, "c": 8.096}, "sites": [["Ba", "4a", 0, 0.2209, 0], ["Sr", "4a", 0, 0.0305, 0.3766], ["Cd", "4a", 0, 0.4083, 0.2113], ["Bi", "4a", 0, 0.4265, 0.5892], ["As", "4a", 0, 0.1625, 0.6211]], "relaxed_in": "r²SCAN+rVV10", "starting_structure": "a calculated one from the Open Quantum Materials Database"}, "values": {"r²SCAN_gap_without_the_coupling_eV": 0.42, "r²SCAN_gap_with_the_coupling_eV": 0.21, "valence_top_at": "near k = (0, 0.08, 0)", "conduction_bottom_at": "near k = (0.02, 0, 0)", "valence_spin_splitting_meV": 78, "valence_spin_splitting_coefficient_α_eV_Å": 1.6, "conduction_spin_splitting_meV": 76, "conduction_spin_splitting_coefficient_α_eV_Å": 1.6}, "ground_state": {"method": "r²SCAN+rVV10", "program": "dft", "energy_above_hull_meV_per_atom": 8, "magnetic_order": "none"}, "notes_on_the_results": {"notes": ["In so narrow a gap the coupling may have inverted the bands, which this calculation doesn't check.", "Without the coupling, the valence edge at Γ has three levels within 326 meV. With it, the second pair of levels there lies 271 meV lower than the first, and the third 637 meV lower. The closest fit to one threefold level has a split-off energy of 447 meV. That doesn't count as a value, since levels so far apart may be unrelated, and fit by chance.", "Without the coupling, the conduction edge isn't a threefold level that lies clear of the other bands, so it gets no split-off energy.", "Spins at the valence edge: the band's two branches lie 78 meV apart. The edge lies 0.030 Å⁻¹ from Γ, where time reversal makes them meet, and 22 meV higher than the band there. Near Γ they part by 2αk, with a linear coefficient α of 1.58 eV Å along [0 1 0], 0.97 along [1 0 0], and next to nothing at right angles to both. The spins keep mostly to one axis, along [0 1 0]. Their component along it makes up 91% of their squared length, with each direction of k weighted by its splitting squared. But the spin–orbit field that splits the branches keeps less to one axis than the spins do, since they follow it more fully along some axes than along others. The field's share, which is the largest α² over the sum of α² along α's three principal axes, is 73%, and counts as the overall share. Rashba's pattern makes up 79% of the spins' squared length, with the same weights.", "Spins at the conduction edge: the band's two branches lie 76 meV apart. The edge lies 0.028 Å⁻¹ from Γ, where time reversal makes them meet, and 23 meV lower than the band there. Near Γ they part by 2αk, with a linear coefficient α of 1.59 eV Å along [1 0 0], 0.16 along [0 1 0], and next to nothing at right angles to both. The spins keep mostly to one axis, along [0 1 0]. Their component along it makes up 99% of their squared length, with each direction of k weighted by its splitting squared. Rashba's pattern makes up 42% of the spins' squared length, with the same weights."]}, "run_times": {"this_property": ["r²SCAN single point, 2 runs (10 atoms): 11 s (36 k-points) and 29 s (144 k-points) on 4 vCPUs (Intel Xeon).", "r²SCAN single point with band energies (10 atoms, 80 k-points, bands at 102 k-points): 17 s on 16 vCPUs (Intel Xeon).", "r²SCAN single point with band energies, 4 runs (10 atoms, 80 k-points): from 25 s to 29 s (both of those: bands at 7 k-points) on 4 vCPUs (Intel Xeon), summing to 1.9 min.", "r²SCAN+SOC single point with band energies (10 atoms, 48 k-points, with a search for the band edges over many further k-points): 72 s on 16 vCPUs (Intel Xeon).", "Together these used 34 vCPU-minutes."]}}